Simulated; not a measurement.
{"formula": "C9H13N3O", "space_group": "P-1", "property": "electric field gradients and quadrupole couplings", "method": {"name": "r²SCAN+rVV10", "program": "dft", "known_error": "In our tests on 74 crystals, 83 quadrupole couplings of various elements lay typically 10% from the measured ones, and within 25% four times in five, though small ones can be far off."}, "notes": ["The gradients are for atoms at rest. Vzz is the tensor's principal value of largest size. A coupling is the size of eQVzz/h, for the isotope's tabulated quadrupole moment Q (Stone, IAEA, INDC(NDS)-0833, 2021). A site's number counts its element's sites in the structure's order.", "Our tests had no ²H, and no ¹⁴N in a molecule. Where water or a CH₃, NH₃ or NH₄ group turns, a measured coupling is an average, and can be far smaller.", "The remaining notes are on the crystal's structure and ground state.", "In a crystal of molecules, the gap in r²SCAN+rVV10 was typically 35 to 45% narrower than by G₀W₀ in our tests."], "caution": "Some of these results are doubtful; see the notes after them.", "structure": {"cell": {"a": 5.138, "b": 5.87, "c": 14.831, "alpha": 88.77, "beta": 84.01, "gamma": 83.89}, "sites": [["C", "2i", 0.005, 0.3459, 0.3949], ["C", "2i", 0.1247, 0.542, 0.3436], ["C", "2i", 0.222, 0.2449, 0.7365], ["C", "2i", 0.2247, 0.818, 0.0603], ["C", "2i", 0.2471, 0.4303, 0.7915], ["C", "2i", 0.3787, 0.0385, 0.7498], ["C", "2i", 0.4244, 0.4087, 0.8568], ["C", "2i", 0.417, 0.7945, 0.1303], ["C", "2i", 0.445, 0.979, 0.1853], ["H", "2i", -0.001, 0.1097, 0.6488], ["H", "2i", 0.0411, 0.917, 0.0863], ["H", "2i", 0.1305, 0.5933, 0.7837], ["H", "2i", 0.1763, 0.6511, 0.0402], ["H", "2i", 0.2231, 0.4733, 0.2792], ["H", "2i", 0.2393, 0.8954, 0.4982], ["H", "2i", 0.2804, 0.5918, 0.3815], ["H", "2i", 0.3028, 0.9064, -0.0008], ["H", "2i", 0.3307, 0.444, 0.5677], ["H", "2i", 0.3227, 0.1397, 0.1778], ["H", "2i", 0.3656, 0.8932, 0.7071], ["H", "2i", 0.4402, 0.5559, 0.8982], ["H", "2i", 0.5044, 0.8342, 0.5531], ["O", "2i", 0.1332, 0.1557, 0.403], ["N", "2i", 0.0589, 0.2597, 0.6672], ["N", "2i", 0.244, 0.6087, 0.5699], ["N", "2i", 0.3767, 0.7671, 0.515]], "relaxed_in": "r²SCAN+rVV10", "starting_structure": "a measured one from the Crystallography Open Database"}, "values": {"sites": {"C1": {"Vzz_1e21_V_per_m2": 3.57, "asymmetry": 0.56}, "C2": {"Vzz_1e21_V_per_m2": 2.17, "asymmetry": 0.69}, "C3": {"Vzz_1e21_V_per_m2": -2.76, "asymmetry": 0.59}, "C4": {"Vzz_1e21_V_per_m2": 0.64, "asymmetry": 0.32}, "C5": {"Vzz_1e21_V_per_m2": 1.65, "asymmetry": 0.37}, "C6": {"Vzz_1e21_V_per_m2": 1.89, "asymmetry": 0.43}, "C7": {"Vzz_1e21_V_per_m2": 2.7, "asymmetry": 0.2}, "C8": {"Vzz_1e21_V_per_m2": 2.32, "asymmetry": 0.36}, "C9": {"Vzz_1e21_V_per_m2": 2.7, "asymmetry": 0.28}, "H1": {"Vzz_1e21_V_per_m2": 3.32, "asymmetry": 0.23, "isotope": "2H", "quadrupole_coupling_size_MHz": 0.229, "highest_NQR_line_MHz": 0.185}, "H2": {"Vzz_1e21_V_per_m2": 2.79, "asymmetry": 0.04, "isotope": "2H", "quadrupole_coupling_size_MHz": 0.193, "highest_NQR_line_MHz": 0.146}, "H3": {"Vzz_1e21_V_per_m2": 2.93, "asymmetry": 0.09, "isotope": "2H", "quadrupole_coupling_size_MHz": 0.202, "highest_NQR_line_MHz": 0.156}, "H4": {"Vzz_1e21_V_per_m2": 2.82, "asymmetry": 0.04, "isotope": "2H", "quadrupole_coupling_size_MHz": 0.195, "highest_NQR_line_MHz": 0.148}, "H5": {"Vzz_1e21_V_per_m2": 2.61, "asymmetry": 0.06, "isotope": "2H", "quadrupole_coupling_size_MHz": 0.18, "highest_NQR_line_MHz": 0.138}, "H6": {"Vzz_1e21_V_per_m2": 3.24, "asymmetry": 0.19, "isotope": "2H", "quadrupole_coupling_size_MHz": 0.224, "highest_NQR_line_MHz": 0.179}, "H7": {"Vzz_1e21_V_per_m2": 2.67, "asymmetry": 0.08, "isotope": "2H", "quadrupole_coupling_size_MHz": 0.185, "highest_NQR_line_MHz": 0.142}, "H8": {"Vzz_1e21_V_per_m2": 2.74, "asymmetry": 0.03, "isotope": "2H", "quadrupole_coupling_size_MHz": 0.19, "highest_NQR_line_MHz": 0.143}, "H9": {"Vzz_1e21_V_per_m2": 3.11, "asymmetry": 0.17, "isotope": "2H", "quadrupole_coupling_size_MHz": 0.215, "highest_NQR_line_MHz": 0.17}, "H10": {"Vzz_1e21_V_per_m2": 2.88, "asymmetry": 0.06, "isotope": "2H", "quadrupole_coupling_size_MHz": 0.199, "highest_NQR_line_MHz": 0.153}, "H11": {"Vzz_1e21_V_per_m2": 2.9, "asymmetry": 0.08, "isotope": "2H", "quadrupole_coupling_size_MHz": 0.201, "highest_NQR_line_MHz": 0.155}, "H12": {"Vzz_1e21_V_per_m2": 2.88, "asymmetry": 0.06, "isotope": "2H", "quadrupole_coupling_size_MHz": 0.199, "highest_NQR_line_MHz": 0.152}, "H13": {"Vzz_1e21_V_per_m2": 3.17, "asymmetry": 0.19, "isotope": "2H", "quadrupole_coupling_size_MHz": 0.219, "highest_NQR_line_MHz": 0.175}, "O": {"Vzz_1e21_V_per_m2": -13.4, "asymmetry": 0.55, "isotope": "17O", "quadrupole_coupling_size_MHz": 8.26, "highest_NQR_line_MHz": 2.36}, "N1": {"Vzz_1e21_V_per_m2": -10.3, "asymmetry": 0.28, "Vzz_axis": "at 79° to the line to its nearest atom, an H", "isotope": "14N", "quadrupole_coupling_size_MHz": 5.07, "highest_NQR_line_MHz": 4.15}, "N2": {"Vzz_1e21_V_per_m2": -8.6, "asymmetry": 0.84, "Vzz_axis": "at 87° to the line to its nearest atom, an H", "isotope": "14N", "quadrupole_coupling_size_MHz": 4.25, "highest_NQR_line_MHz": 4.09}, "N3": {"Vzz_1e21_V_per_m2": -10.9, "asymmetry": 0.88, "Vzz_axis": "at 63° to the line to its nearest atom, an H", "isotope": "14N", "quadrupole_coupling_size_MHz": 5.41, "highest_NQR_line_MHz": 5.25}}}, "ground_state": {"method": "r²SCAN+rVV10", "program": "dft", "energy_above_hull_meV_per_atom": 167, "magnetic_order": "none"}, "notes_on_the_results": {"notes": ["By Löwdin's projections, N1's p orbital along the axis of Vzz holds 1.70 electrons, and the two across it 1.21 each on average; N2's p orbital along the axis of Vzz holds 1.60 electrons, and the two across it 1.18 each on average; N3's p orbital along the axis of Vzz holds 1.75 electrons, and the two across it 1.18 each on average. These counts move charge from anions to cations, so they compare only between sites with like neighbours, and to about 0.03 electron. In our tests such counts followed large changes of a gradient, but not always those of about 10%.", "Where the asymmetry is near 1, Vzz's sign and axis say little.", "The remaining notes are on the crystal's structure and ground state.", "Its volume ends 5% smaller than in the measured structure from which it began. The calculation leaves out thermal and zero-point expansion."]}, "run_times": {"this_property": ["r²SCAN+rVV10 single point with electric field gradients (52 atoms, 100 k-points): 17 s on 16 vCPUs (AMD EPYC).", "r²SCAN+rVV10 single point (52 atoms, 100 k-points): 38 s on 16 vCPUs (Intel Xeon).", "Together these used 15 vCPU-minutes."]}}